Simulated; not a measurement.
{"formula": "Sc2CrFe3", "space_group": "P6_3/mmc", "property": "Bader charges", "method": {"name": "r²SCAN, with Bader's analysis of the density", "program": "our DFT code", "known_error": "In our tests on over 100 crystals, our DFT code's and VASP's mean charges of an element differed by 0.01 e in the median, and by about 0.3 e at most, in perchlorates, where our DFT code's match a calculation with all the electrons."}, "notes": ["A Bader charge is not an oxidation state: in a salt it's usually smaller, and in an alloy it also counts how the atoms share the space.", "Our own script averages the atoms' charges, and gives any maximum of the density on a bond between two like atoms of a non-metal or metalloid to those atoms.", "Electrons between the atoms, as in an electride, count as an atom's unless the density has a maximum there.", "The remaining notes are on the crystal's structure and ground state.", "r²SCAN puts the magnetic metals Cr, Fe and Co too low in energy beside many of their compounds, so one that has been made can seem unstable, most of all where that element is among its competing phases.", "r²SCAN can give a metal moments that are too large, or that the real one lacks, and can choose the wrong order."], "values": {"mean_charges_e": {"Sc": 1.43, "Cr": -0.2, "Fe": -0.89}, "mean_basin_volumes_Å3": {"Sc": 11.2, "Cr": 15.9, "Fe": 17.3}}, "structure": {"cell": {"a": 5.04, "c": 8.215}, "sites": [["Sc", "4f", "1/3", "2/3", 0.0647], ["Cr", "2a", 0, 0, 0], ["Fe", "6h", 0.8274, 0.6548, 0.25]], "relaxed_in": "r²SCAN", "starting_structure": "a calculated one from the Alexandria database"}, "ground_state": {"method": "r²SCAN", "program": "our DFT code", "energy_above_hull_meV_per_atom": 85, "magnetic_order": "ferrimagnetic"}, "run_times": {"this_property": ["Our DFT code, r²SCAN single point with Bader charges (12 atoms, 600 k-points, spin-polarised): 28 s on 16 vCPUs (AMD EPYC)."]}}